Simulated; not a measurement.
{"formula": "C13H9CuN3O3S2", "space_group": "P-1", "property": "orbital make-up of the electronic states", "method": {"name": "r²SCAN+rVV10, with Löwdin's projections of the states", "program": "our DFT code", "known_error": "In our tests on 61 crystals, our DFT code and VASP agreed within 0.05 eV on a centre and 1 point on a share nine times in ten, but another choice of orbitals often changes a share by 10 to 60% of itself, and typically moves a centre by 0.1 eV, or by 0.3 for an early metal's d and 0.7 for a metal's p."}, "notes": ["Our DFT code projects the states on free atoms' orbitals, made orthogonal by Löwdin's method, and our own script averages over energy, so counts and shares are approximate.", "A shell's centre is the mean energy of the middle 80% of its filled states, over all its element's atoms, and its marks are the means around their 10% and 90% points. Its count includes its share of the bonds, so a formally empty shell has one too.", "Energies are from the valence-band top, and states are counted down to −12 eV. A shell may have gaps between its marks, so its centre is a mean and needn't be a level. Weight in a distant band can pull a mark far out, and the centre too.", "The shares of the highest filled and the lowest empty state are means over any states that are degenerate with them. Those within 0.3 eV can differ, since a flatter band nearby can outweigh that state.", "The rest of the states lies in shells that aren't named, such as most elements' outer s, or in no orbital, as between the atoms. Most metals' empty p shells aren't projected on, so their neighbours' counts and shares take in part of that weight.", "The remaining notes are on the crystal's structure and ground state.", "r²SCAN binds monovalent Cu in oxides too weakly against divalent Cu and the metal, by about 0.1 eV for each Cu atom in our test against measurement. So it makes Cu₂O unstable against CuO and Cu, though the real one is stable.", "Without a U, the gap in r²SCAN+rVV10 of a compound with moments on an open d shell can be several times too narrow.", "r²SCAN+rVV10 can choose the wrong magnetic order, or give one to a crystal that really has none."], "caution": "Some of these results are doubtful; see the notes after them.", "structure": {"cell": {"a": 7.298, "b": 7.444, "c": 12.869, "alpha": 82.4, "beta": 85.68, "gamma": 74.21}, "sites": [["Cu", "2i", 0.1919, 0.0436, 0.1398], ["C", "2i", 0.0167, 0.7226, 0.7192], ["C", "2i", 0.0942, 0.6749, -0.0057], ["C", "2i", 0.0981, 0.6364, 0.8183], ["C", "2i", 0.1825, 0.015, 0.3766], ["C", "2i", 0.213, 0.1069, 0.4589], ["C", "2i", 0.2514, 0.5204, 0.0101], ["C", "2i", 0.2516, 0.478, 0.8288], ["C", "2i", 0.2305, 0.8176, 0.3876], ["C", "2i", 0.2896, 0.004, 0.5508], ["C", "2i", 0.3306, 0.421, 0.9265], ["C", "2i", 0.3088, 0.7161, 0.4794], ["C", "2i", 0.3402, 0.8088, 0.5608], ["C", "2i", 0.3614, 0.9561, 0.922], ["O", "2i", -0.0221, 0.7439, 0.2791], ["O", "2i", 0.2798, 0.769, 0.1913], ["O", "2i", 0.2735, 0.4971, 0.3161], ["N", "2i", 0.0211, 0.7319, 0.9004], ["N", "2i", 0.1046, 0.1147, 0.2827], ["N", "2i", 0.27, 1.001, 0.9979], ["H", "2i", 0.0256, 0.7546, 0.0576], ["H", "2i", 0.0651, 0.6547, 0.6488], ["H", "2i", 0.1839, 0.2588, 0.4484], ["H", "2i", 0.3091, 0.4798, 0.0874], ["H", "2i", 0.3123, 0.0764, 0.6144], ["H", "2i", 0.3085, 0.4028, 0.7619], ["H", "2i", 0.3437, 0.5641, 0.486], ["H", "2i", 0.4071, 0.7285, 0.631], ["H", "2i", 0.4533, 0.3009, 0.9362], ["S", "2i", 0.183, 0.6949, 0.2876], ["S", "2i", 0.4866, 0.8906, 0.8177]], "relaxed_in": "r²SCAN+rVV10", "starting_structure": "a measured one from the Crystallography Open Database"}, "values": {"filled_shells": {"Cu 3d": {"electrons_per_atom": 9.3, "centre_eV": -2.58, "lower_mark_eV": -5.0, "upper_mark_eV": -1.0}, "C 2p": {"electrons_per_atom": 2.7, "centre_eV": -5.17, "lower_mark_eV": -9.8, "upper_mark_eV": -1.6}, "O 2p": {"electrons_per_atom": 4.9, "centre_eV": -3.45, "lower_mark_eV": -7.2, "upper_mark_eV": -1.2}, "N 2p": {"electrons_per_atom": 3.6, "centre_eV": -4.87, "lower_mark_eV": -9.1, "upper_mark_eV": -1.0}, "H 1s": {"electrons_per_atom": 0.7, "centre_eV": -6.17, "lower_mark_eV": -10.2, "upper_mark_eV": -3.5}, "S 3p": {"electrons_per_atom": 2.9, "centre_eV": -3.25, "lower_mark_eV": -7.7, "upper_mark_eV": -0.2}}, "shares_within_0.3_eV_of_the_valence_band_top_percent": {"S 3p": 51, "N 2p": 19, "Cu 3d": 19, "C 2p": 5, "O 2p": 3, "the rest": 3}, "shares_within_0.3_eV_of_the_conduction_band_bottom_percent": {"Cu 3d": 57, "N 2p": 18, "O 2p": 5, "C 2p": 4, "S 3p": 3, "H 1s": 1, "the rest": 11}, "shares_of_the_highest_filled_state_percent": {"S 3p": 50, "Cu 3d": 23, "N 2p": 16, "O 2p": 5, "C 2p": 4, "the rest": 2}, "shares_of_the_lowest_empty_state_percent": {"Cu 3d": 58, "N 2p": 18, "O 2p": 5, "C 2p": 5, "H 1s": 1, "S 3p": 1, "the rest": 11}, "other_spins_edge_below_the_valence_band_top_eV": 0.04, "other_spins_edge_above_the_conduction_band_bottom_eV": 0.45, "top_and_bottom_have_opposite_spins": false}, "ground_state": {"method": "r²SCAN+rVV10", "program": "our DFT code", "energy_above_hull_meV_per_atom": 279, "magnetic_order": "ferromagnetic", "kind_of_order_is_decided_in_this_method": false}, "notes_on_the_results": {"notes": ["What a shell has below the lowest energy that is counted, as in the 2s bands of N, O and F, is left out, so its count can be short. That limit may run through a band here, so the marks and centres of H 1s may depend on it.", "The remaining notes are on the crystal's structure and ground state.", "The crystal's relaxation moved far from the starting structure.", "Its volume ends 13% smaller and its cell's b ends 13% shorter than in the measured structure from which it began. The calculation leaves out thermal and zero-point expansion.", "The magnetic order is undecided, since the lowest states are too close to rank with confidence.", "The gap depends on the order: in r²SCAN+rVV10 and on the same k-points, another state, with opposed spins and no net moment, has a gap that is 0.08 eV wider."]}, "run_times": {"this_property": ["Our DFT code, r²SCAN+rVV10 single point with density of states (62 atoms, 48 k-points, 320-point k-mesh for the density of states, spin-polarised): 8.4 min on 16 vCPUs (Intel Xeon)."]}}